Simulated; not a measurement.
{"formula": "C5H5NS", "space_group": "P2_1/c", "property": "band gap", "method": {"name": "HSE06, without phonons or spin–orbit coupling, but for the values that name the coupling", "program": "dft", "known_error": ""}, "notes": ["HSE06's band edges were sought on its k-mesh, at points where the ground state's bands lie at or near their edges, and where its own levels pointed to a narrower gap. So a place that symmetry doesn't fix is usually taken from those bands, and is only rough.", "Coordinates of k are in the reciprocal axes of the conventional cell."], "structure": {"cell": {"a": 6.926, "b": 6.087, "c": 11.642, "beta": 90.41}, "sites": [["C", "4e", 0.1802, 0.2339, 0.3613], ["C", "4e", 0.1786, 0.1257, 0.7696], ["C", "4e", 0.2532, 0.0169, 0.3506], ["C", "4e", 0.3166, 0.1064, 0.1511], ["C", "4e", 0.3221, 0.5408, 0.7399], ["H", "4e", 0.1196, 0.2107, 0.9416], ["H", "4e", 0.1256, 0.5411, 0.2756], ["H", "4e", 0.2439, 0.0773, 0.5981], ["H", "4e", 0.3691, 0.0683, 0.0661], ["H", "4e", 0.3808, 0.7029, 0.7245], ["N", "4e", 0.2453, 0.1896, 0.6663], ["S", "4e", 0.2555, 0.6638, 0.9626]], "relaxed_in": "r²SCAN+rVV10", "starting_structure": "a measured one from the Crystallography Open Database"}, "values": {"band_gap_eV": 3.26, "gap_type": "indirect", "valence_top_at": "near k = (0.17, 0, −0.5)", "conduction_bottom_at": "near k = (0, 0.41, 0)", "least_direct_gap_eV": 3.36, "least_direct_gap_at": "zone-boundary point k = (0.5, 0, 0)", "band_gap_with_spin_orbit_eV": 3.26}, "ground_state": {"method": "r²SCAN+rVV10", "program": "dft", "energy_above_hull_meV_per_atom": 183, "band_gap_eV": 2.53, "magnetic_order": "none"}, "notes_on_the_results": {"notes": ["Spin–orbit coupling doesn't change the gap in r²SCAN on this structure, and so is taken not to change HSE06's.", "The remaining notes are on the crystal's structure and ground state.", "Its volume ends 6% smaller than in the measured structure from which it began. The calculation leaves out thermal and zero-point expansion."]}, "run_times": {"this_property": ["HSE06 single point with band energies (48 atoms, 24 k-points, bands at 5 k-points): 21 s on 32 vCPUs (Intel Xeon).", "r²SCAN single point, 2 runs (48 atoms): 6 s (24 k-points) and 6 s (72 k-points) on 16 vCPUs.", "r²SCAN single point with band energies, 3 runs (48 atoms, 24 k-points): from 8 s (bands at 10 k-points) to 23 s (bands at 73 k-points) on 16 vCPUs (Intel Xeon), summing to 52 s.", "r²SCAN+SOC single point with band energies (48 atoms, 24 k-points, with a search for the band edges over many further k-points): 11 s on 16 vCPUs (AMD EPYC).", "Together these used 31 vCPU-minutes.", "Of these, the runs added for a study of the band edges with spin–orbit coupling (methods run: r²SCAN, r²SCAN+SOC) used 20 vCPU-minutes.", "A calculation may also rest on runs that weren't added for it."]}}